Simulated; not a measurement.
{"formula": "Mn3Ni", "space_group": "Pmmn", "property": "magnetocrystalline anisotropy and orbital moments", "method": {"name": "r²SCAN with spin–orbit coupling, in the projected form, by second variation, summed by tetrahedra, without the spins' canting", "program": "dft", "known_error": "On 20 ferromagnetic metals in our tests, given their measured structures and orders, it had the measured easy direction for 16 and the anisotropy constant within a factor of two for 10, but another order can reverse its sign. r²SCAN has no unique form for spins that can tilt. On 60 random magnets with small cells, in the DFT code but with smearing, older PAW data and coarser k-meshes, the spin–orbit part in its multicollinear form, which we trust less, differed from the projected form's by a median of 21%, and had the other sign for 6."}, "notes": ["The anisotropy is for 0 K, and includes the dipolar energy. We haven't tested the orbital moments against measurements.", "The remaining notes are on the crystal's structure and ground state.", "r²SCAN can give a metal moments that are too large, or that the real one lacks, and can choose the wrong order.", "r²SCAN's large moments on Mn made several metals' volumes over 5% too large in our tests."], "caution": "Some of these results are doubtful; see the notes after them.", "values": {"anisotropy_constant_MJ_per_m3": 0.19, "anisotropy_energy_meV_per_magnetic_atom": 0.021, "easy_axis": "a", "hard_axis": "c", "direction_is_clear_of_the_k_point_error": true, "orbital_moments_μB": {"spins along a": {"Mn1": 0.012, "Mn2": 0.011, "Ni": 0.036}, "spins along b": {"Mn1": 0.013, "Mn2": 0.01, "Ni": 0.032}}}, "structure": {"origin_choice": 2, "cell": {"a": 3.551, "b": 7.387, "c": 3.987}, "sites": [["Mn", "2a", 0.25, 0.25, 0.2248], ["Mn", "4e", 0.25, 0.4956, 0.7369], ["Ni", "2b", 0.25, 0.75, 0.2614]], "relaxed_in": "r²SCAN", "starting_structure": "a calculated one from the Alexandria database"}, "ground_state": {"method": "r²SCAN", "program": "dft", "energy_above_hull_meV_per_atom": 1, "magnetic_order": "antiferromagnetic"}, "notes_on_the_results": {"notes": ["In the calculated order, spins are opposed in all of the Mn1–Mn2 pairs at 2.59 Å and in all of the Mn2–Mn2 pairs at 2.59 Å. An element's sites are numbered as they come in the structure. The real crystal's pattern can be another.", "Spin–orbit coupling is added to the collinear state by second variation. In r²SCAN the spin moments within atomic spheres are Mn1 ±3.57, Mn2 ±3.64, Ni ±0.50 μB. The magnetic atoms are taken to be those of Mn1 and Mn2.", "The easiest direction is a. Spins along b cost 0.0212 meV per magnetic atom more, and along c, the hardest, 0.0497. The barrier between the first two is K = 0.195 MJ/m³, to within about 0.008 from the k-points and how they are summed.", "In meV per magnetic atom, the energy along b less that along a is made of +0.0021 from spin–orbit coupling in second variation with smearing, +0.0001 from removing the smearing and +0.0189 from the dipolar fields between the atoms (without a sample's shape). Half the change in each element's spin–orbit energy is Mn −0.0069, Ni +0.0094. That splits what two elements cause together equally between them, and would add up to the first part if second order were exact.", "Orbital moments are means over a site's atoms, projected on orthogonalised (Löwdin) atomic orbitals, in second variation, and positive where parallel to the atom's spin.", "The elements' parts nearly cancel, so second variation may be far off a self-consistent result.", "The dipolar part is summed over the spin density of the run without spin–orbit coupling. It leaves out each atom's field on itself, taking an atom to be all the points that lie nearest to it. With touching spheres as the atoms, it would be +0.0187 meV per magnetic atom, in place of +0.0189.", "In its projected form, r²SCAN sees the spin density only along the direction that is being tested, so a tilt of the spins away from that direction has no exchange field. Symmetry lets the spins cant when they lie along some of these directions. The projected form leaves out the energy of that canting, which can exceed the whole anisotropy, and reverse its sign.", "The finest k-mesh has 2,200 points. The directions' energies are summed on it by tetrahedra, which have no smearing but converge more slowly with the k-mesh. The density, the spin and orbital moments and the elements' shares have a Gaussian smearing of 0.1 eV. The PAW data and the cutoff, of 528 eV, are the defaults of the DFT code.", "The remaining notes are on the crystal's structure and ground state.", "The crystal's relaxation moved far from the starting structure."]}, "run_times": {"this_property": ["r²SCAN single point (16 atoms, 275 k-points, spin-polarised): 24 s on 8 vCPUs (Intel Xeon).", "NumPy and SciPy, dipolar sum over the spin density: 4 s on 8 vCPUs (Intel Xeon).", "r²SCAN single point with force-theorem magnetic anisotropy, continued from the converged state (16 atoms, 275 k-points, 2,200-point k-mesh for the non-self-consistent bands, spin-polarised): 9.7 min on 8 vCPUs (Intel Xeon).", "Together these used 81 vCPU-minutes."]}}